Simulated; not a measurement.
{"case": "Bi in place of Si at the interface of C49-TiSi₂(021) on Si(110)", "method": "The results below are calculated by density functional theory, and not measured. Each follows the name of its functional. The learned potential PET-MAD relaxed 288 starting structures. From its lowest and displacements of the best, r²SCAN in our DFT code (PAW, 500 eV, Gaussian smearing of 0.1 eV) relaxed 27 to 0.02 eV/Å on a shifted 3×3 k-mesh, and gave the listed sites' values on 5×5. The slab has a dipole correction. Its two ends are held, at the distance that PET-MAD's relaxation or else the clean cell gave, unless r²SCAN's stress across it was over 0.3 GPa and so reset that. HSE06, also in our DFT code, ran on the whole cell at r²SCAN's structures. Its value is its difference from r²SCAN on 3×3, added to r²SCAN's. Taking that on 2×2 instead moves the energies and shifts that are given by up to 0.01 eV. For 4 of HSE06's sites our DFT code warned that a state with a gap or unpaired electrons might lie lower, which wasn't pursued. Band edges are the bulk crystal's in the same functional, placed in the cell by the potential at its atoms. For the lower density, only each region's lowest site, and any undistorted rival of a distorted one, were relaxed again by r²SCAN in a wider cell, with spin where they had it and values on 2×3. The meshes leave a change of under about 0.03 eV between the densities unresolved. A site has spin only where a moment is given. Nothing has spin–orbit coupling.", "check_against_measurements": "This method failed its check against measurements: r²SCAN missed 14 segregation and partition energies at silicides and germanides by 0.46 eV (root mean square), against 0.28 eV for guessing zero, though nearly all of those rest on one study each and about half weren't at equilibrium. Its shifts at the lowest site missed 22 measured changes in the effective barrier, mostly at unknown densities of dopant, by 0.26 eV, against 0.29 eV for guessing no change, and had the right sign for only 11 of the 15 that were 0.1 eV or more. No measurement tested the segregation energy from the semiconductor's interior, which site is lowest, the barriers themselves, or any value in HSE06 or at the lower density.", "numerical_checks": "In 24 cases at contacts, r²SCAN single points in VASP came within 0.08 eV of our DFT code's for one segregation energy each and any shift, and a finer k-mesh moved those by up to 0.04 eV. A longer search found no lower site for that energy but for a form of Se in Si that only a dense sheet can take. A slab thinner by a fifth moved four dopants' energies at one contact by up to 0.07 eV from the semiconductor's interior and 0.13 eV from the metal's.", "limits": "This is one ordered interface at 0 K, with one dopant atom in each cell. It has no steps, dislocations, vacancies, clusters or second phases, which can dominate a real sample, and nothing tests whether so much of the dopant would dissolve.", "interface": "Calculated figures here are r²SCAN's, unless another method is named. C49-TiSi₂ (space group Cmcm, with a = 3.53, b = 13.52 and c = 3.57 Å before straining) is laid with its (021) face on Si(110), and its [−1 0 0] direction along the semiconductor's [0 0 1]. The semiconductor has r²SCAN's own lattice, and the contact is strained to fit it, by +2.9% along that direction and +0.8% across it. That leaves it under a mean tension of 3.5 GPa, which a relaxed film lacks. That stress lowers a dopant's energy inside the contact by about 0.11 eV for each 5 Å³ that it adds, and does the opposite for one that shrinks the crystal. This orientation was picked because it fits a small cell, and needn't be the one in which a real film grows. The Si ends in a plane of 8 Si. The next plane has 1 Si, and the one over it 3 Si. The bonds from the semiconductor to the contact, up to 1.2 times the sum of the covalent radii, are 12 Si–Ti of 2.58 to 3.14 Å and 5 Si–Si of 2.30 to 2.45 Å. The slab has 29 Å of the semiconductor under 16 Å of the contact. The contact's far face is held on the strained crystal's sites, and is bare. Hydrogen closes every bond of the semiconductor's far face. The learned potential PET-MAD searched over where each crystal ends and how the two lie, with single atoms of Ti and Si added or removed, and r²SCAN relaxed 10 of its lowest structures. The lowest of those was taken. Short anneals with that potential then found no lower arrangement of the same atoms. The search may have missed a lower structure, and kept only abrupt ones, so any mixing or further reaction of the two crystals is left out. The structure wasn't compared with a measured one.", "definitions": "The segregation energy is that of the cell with Bi on the lowest site found at the interface, less that with it on the lowest found in one side's interior, both in place of Si. It is negative where the dopant prefers the interface, which reaches from about 4.9 Å under the boundary to 3.2 Å over it. The boundary is the height at which Si, below, meets C49-TiSi₂. The energies in sites count from that lowest site at the interface. Every cell is neutral and has one dopant, so in an interior too the dopants form a sheet. Its carriers can pass to the other side, 1 to 2 nm away, so that reference isn't a bulk crystal's at a set Fermi level. The shift is the doped cell's barrier for electrons less the clean cell's, from the electrostatic potential at the deep atoms of each side, so that it includes any band bending in the first 1 to 2 nm. The barrier for holes changes by as much the other way. A barrier lies between the Fermi level and a band edge of bulk Si, and is negative where the Fermi level is in that band. Bi was also tried in place of Ti or as an interstitial, with DFT only where the potential put that near the lowest. Sites that replace different atoms are compared at the chemical potentials that the crystals Si and TiSi₂ set.", "warnings": ["In r²SCAN the fit leaves C49-TiSi₂ under a mean tension of 3.5 GPa, which can move a misfitting dopant's energy there by tenths of an eV from a relaxed film's.", "Some of these results are doubtful; see the notes after them."], "dopant_density_in_1e14_per_cm2": 1.19, "segregation_energy_eV": {"from the interior of Si": {"r2SCAN": -1.6, "HSE06": -1.69}, "from the interior of C49-TiSi₂": {"r2SCAN": -2.23, "HSE06": -2.25}}, "electron_barrier_shift_eV": {"r2SCAN": -0.12, "HSE06": -0.14}, "lowest_site_at_the_interface": {"relaxed_in": "r2SCAN", "place": "the first atomic layer of Si", "sort": "in place of Si", "height_over_the_boundary_A": -0.7, "neighbours": "3 Si at 2.64 to 2.77 Å and 2 Ti at 3.03 to 3.17 Å", "replaces_atom": 117}, "partition_energy_eV": {"inside C49-TiSi₂ less inside Si": {"r2SCAN": 0.63, "HSE06": 0.56}}, "barriers_eV": {"r2SCAN": {"clean": {"for electrons": 0.41, "for holes": 0.37}, "doped": {"for electrons": 0.29, "for holes": 0.49}}, "HSE06": {"clean": {"for electrons": 0.56, "for holes": 0.59}, "doped": {"for electrons": 0.42, "for holes": 0.73}}}, "at_a_lower_density_in_r2SCAN": {"dopant_density_in_1e14_per_cm2": 0.6, "segregation_energy_eV": {"from the interior of Si": -1.58, "from the interior of C49-TiSi₂": -2.2}, "electron_barrier_shift_eV": -0.06, "neighbours_at_the_interface": "3 Si at 2.64 to 2.77 Å and 2 Ti at 2.99 to 3.16 Å"}, "sites": [{"relaxed_in": "r2SCAN", "place": "the interior of Si", "sort": "in place of Si", "height_over_the_boundary_A": -16.2, "neighbours": "4 Si at 2.64 Å", "replaces_atom": 59, "counts_as_the_interface": false, "energy_eV": {"r2SCAN": 1.6, "HSE06": 1.69}, "raises_the_upper_ends_levels_against_the_lowers_by_eV": {"r2SCAN": 0.48}}, {"relaxed_in": "r2SCAN", "place": "the fifth atomic layer of Si", "sort": "in place of Si", "height_over_the_boundary_A": -8.5, "neighbours": "4 Si at 2.63 to 2.65 Å", "replaces_atom": 68, "counts_as_the_interface": false, "energy_eV": {"r2SCAN": 1.47}, "raises_the_upper_ends_levels_against_the_lowers_by_eV": {"r2SCAN": 0.42}}, {"relaxed_in": "r2SCAN", "place": "the third atomic layer of Si", "sort": "in place of Si", "height_over_the_boundary_A": -4.5, "neighbours": "4 Si at 2.63 to 2.70 Å", "replaces_atom": 113, "counts_as_the_interface": true, "energy_eV": {"r2SCAN": 1.15, "HSE06": 1.14}, "electron_barrier_shift_eV": {"r2SCAN": -0.4, "HSE06": -0.54}}, {"relaxed_in": "r2SCAN", "place": "the first atomic layer of Si", "sort": "in place of Si", "height_over_the_boundary_A": -0.8, "neighbours": "4 Si at 2.66 to 3.34 Å and 2 Ti at 2.77 to 3.35 Å", "replaces_atom": 138, "counts_as_the_interface": true, "energy_eV": {"r2SCAN": 0.38}, "electron_barrier_shift_eV": {"r2SCAN": -0.14}}, {"relaxed_in": "r2SCAN", "place": "the first atomic layer of Si", "sort": "in place of Si", "height_over_the_boundary_A": -0.8, "neighbours": "3 Si at 2.60 to 2.72 Å and 2 Ti at 2.89 to 3.10 Å", "replaces_atom": 118, "counts_as_the_interface": true, "energy_eV": {"r2SCAN": 0.64}, "electron_barrier_shift_eV": {"r2SCAN": -0.15}}, {"relaxed_in": "r2SCAN", "place": "the first atomic layer of Si", "sort": "in place of Si", "height_over_the_boundary_A": -0.7, "neighbours": "3 Si at 2.64 to 2.77 Å and 2 Ti at 3.03 to 3.17 Å", "replaces_atom": 117, "counts_as_the_interface": true, "energy_eV": {"r2SCAN": 0.0, "HSE06": 0.0}, "electron_barrier_shift_eV": {"r2SCAN": -0.12, "HSE06": -0.14}}, {"relaxed_in": "r2SCAN", "place": "the second atomic layer of C49-TiSi₂", "sort": "in place of Si", "height_over_the_boundary_A": 0.5, "neighbours": "3 Si at 2.62 to 3.01 Å and 3 Ti at 2.79 to 3.18 Å", "replaces_atom": 139, "moved_off_that_site_A": 0.6, "counts_as_the_interface": true, "energy_eV": {"r2SCAN": 0.64}, "electron_barrier_shift_eV": {"r2SCAN": -0.04}}, {"relaxed_in": "r2SCAN", "place": "the interior of C49-TiSi₂", "sort": "in place of Si", "height_over_the_boundary_A": 10.2, "neighbours": "4 Si at 2.73 to 2.74 Å and 4 Ti at 2.76 to 2.80 Å", "replaces_atom": 204, "counts_as_the_interface": false, "energy_eV": {"r2SCAN": 2.23, "HSE06": 2.25}}], "change_in_an_electrons_potential_energy": {"about": "In r²SCAN, with the dopant on that lowest site: the median over the other atoms in slices of 4 Å, against the deep atoms of Si.", "height_over_the_boundary_A": [-30, -27, -22, -17, -13, -9, -6, -2, 2, 6, 10, 14, 16], "eV": [0.0, 0.0, 0.0, 0.0, 0.0, 0.0, 0.0, 0.01, 0.12, 0.12, 0.12, 0.12, 0.12]}, "structures": {"about": "Cartesian positions in Å, both relaxed in r²SCAN. The doped one has the lowest site at the interface, and began from PET-MAD's relaxed structure. Atoms count from 1.", "cell": [[7.6993, 5.4442, 0.0], [-7.6993, 5.4442, 0.0], [0.0, 0.0, 60.3723]], "boundary_z": 37.36, "held_atoms": [1, 2, 3, 4, 13, 14, 15, 16, 25, 26, 27, 28, 37, 38, 39, 40, 49, 50, 51, 52, 53, 54, 55, 56, 190, 191, 193, 194, 208, 209, 211, 212, 226, 227, 229, 230], "clean": ["Si -1.937 8.172 7.717", "Si -3.861 4.068 7.717", "Si 7.688 5.440 9.626", "Si -1.936 6.799 9.626", "Si 1.914 2.717 11.548", "Si -0.011 9.523 11.548", "Si 3.839 5.439 13.472", "Si 1.914 1.356 13.472", "Si -1.936 2.718 15.397", "Si 3.839 4.078 15.397", "Si -0.010 5.439 17.322", "Si 5.764 6.801 17.322", "Si 1.913 2.728 7.717", "Si -0.012 9.512 7.717", "Si 3.838 5.440 9.626", "Si 1.913 1.355 9.626", "Si -1.936 2.718 11.548", "Si 3.838 4.078 11.548", "Si -0.011 5.439 13.473", "Si 5.763 6.801 13.472", "Si 1.914 8.162 15.396", "Si -0.011 4.079 15.397", "Si -3.860 5.440 17.321", "Si 1.914 6.800 17.321", "Si 1.913 8.172 7.717", "Si -0.012 4.067 7.717", "Si -3.861 5.440 9.626", "Si 1.913 6.799 9.626", "Si -1.936 8.162 11.548", "Si -3.861 4.078 11.548", "Si 7.688 5.439 13.471", "Si -1.936 6.801 13.472", "Si 1.914 2.718 15.397", "Si -0.011 9.523 15.396", "Si 3.839 5.439 17.322", "Si 1.914 1.357 17.322", "Si -1.937 2.728 7.717", "Si 3.838 4.068 7.717", "Si -0.011 5.440 9.626", "Si 5.763 6.800 9.626", "Si 1.914 8.162 11.548", "Si -0.011 4.078 11.548", "Si -3.861 5.439 13.472", "Si 1.914 6.801 13.472", "Si -1.935 8.162 15.397", "Si -3.860 4.079 15.397", "Si 7.689 5.440 17.320", "Si -1.935 6.801 17.322", "H -1.936 7.305 6.500", "H -3.862 4.935 6.500", "H 1.913 1.861 6.501", "H -0.012 10.379 6.500", "H 1.913 7.305 6.500", "H -0.012 4.935 6.501", "H -1.936 1.861 6.501", "H 3.838 4.935 6.501", "Si 1.914 8.162 19.245", "Si -0.010 4.079 19.248", "Si -3.860 5.440 21.171", "Si 1.915 6.800 21.169", "Si -1.934 8.161 23.096", "Si -3.860 4.079 23.096", "Si 7.689 5.441 25.011", "Si -1.935 6.800 25.022", "Si 1.916 2.719 26.953", "Si -0.009 9.522 26.929", "Si 3.842 5.436 28.877", "Si 1.915 1.363 28.883", "Si -1.944 2.722 30.797", "Si 3.851 4.063 30.800", "Si -1.935 8.162 19.246", "Si -3.860 4.079 19.246", "Si 7.689 5.440 21.167", "Si -1.935 6.800 21.171", "Si 1.915 2.718 23.099", "Si -0.010 9.523 23.089", "Si 3.841 5.439 25.023", "Si 1.915 1.358 25.025", "Si -1.938 2.720 26.947", "Si 3.841 4.078 26.949", "Si -0.011 5.435 28.881", "Si 5.762 6.803 28.871", "Si 1.909 8.163 30.771", "Si -0.017 4.080 30.818", "Si -1.935 2.718 19.246", "Si 3.840 4.079 19.247", "Si -0.010 5.439 21.173", "Si 5.764 6.801 21.171", "Si 1.915 8.162 23.092", "Si -0.010 4.079 23.099", "Si -3.861 5.440 25.021", "Si 1.915 6.799 25.016", "Si -1.934 8.160 26.947", "Si -3.862 4.082 26.947", "Si 7.690 5.448 28.841", "Si -1.933 6.797 28.873", "Si 1.913 2.721 30.821", "Si -0.007 9.532 30.751", "Si 1.915 2.718 19.247", "Si -0.010 9.523 19.244", "Si 3.840 5.439 21.172", "Si 1.915 1.357 21.173", "Si -1.935 2.718 23.096", "Si 3.840 4.078 23.097", "Si -0.010 5.439 25.026", "Si 5.764 6.802 25.021", "Si 1.916 8.160 26.937", "Si -0.010 4.077 26.953", "Si -3.863 5.441 28.875", "Si 1.915 6.795 28.858", "Si -1.920 8.156 30.798", "Si -3.868 4.080 30.800", "Si -0.016 5.416 32.767", "Si -1.931 1.365 32.726", "Si 1.970 8.216 34.485", "Si 0.027 4.072 34.738", "Si -3.828 5.177 36.768", "Si 1.849 7.325 36.621", "Si -3.853 5.446 32.722", "Si 1.914 6.763 32.666", "Si -2.017 8.195 34.639", "Si -3.829 4.114 34.658", "Si 0.054 10.661 36.359", "Si -2.172 6.932 36.632", "Si -0.839 9.582 38.281", "Si 3.836 5.439 32.712", "Si 1.926 1.373 32.760", "Si -1.928 2.738 34.653", "Si 3.776 4.157 34.702", "Si 0.058 5.795 36.368", "Si -1.783 1.261 36.507", "Si -0.927 5.861 38.452", "Si -0.009 0.020 32.652", "Si -1.951 6.802 32.733", "Si 1.923 2.638 34.775", "Si -0.028 9.418 34.446", "Si 3.695 5.748 36.577", "Si -5.761 6.617 36.711", "Si -0.884 2.389 38.343", "Si 3.460 3.811 37.837", "Ti -5.907 4.203 38.712", "Ti -2.708 4.162 39.197", "Si 3.177 4.163 40.140", "Si -0.045 4.115 39.810", "Ti -4.298 4.145 41.910", "Ti -1.010 4.147 42.243", "Si 5.409 4.145 40.952", "Si 4.766 4.153 43.231", "Si 1.624 4.154 42.867", "Si 0.838 9.595 41.258", "Si -0.685 9.585 44.054", "Si -5.241 4.147 44.416", "Ti 1.734 5.842 38.792", "Ti 5.031 5.885 39.145", "Si -4.489 6.006 39.908", "Si -0.051 0.528 39.714", "Ti 3.397 5.990 41.942", "Ti 6.713 5.953 42.242", "Si -2.392 5.982 40.961", "Si -2.950 5.960 43.251", "Si -6.068 5.946 42.853", "Si 0.809 5.967 41.312", "Si -0.700 5.972 44.057", "Si 2.452 5.966 44.427", "Ti 1.697 2.385 38.980", "Ti -2.565 7.814 39.154", "Si 3.210 7.746 39.802", "Si 0.053 7.771 39.653", "Ti -4.312 7.763 41.951", "Ti -0.957 7.783 42.200", "Si -2.394 2.307 40.921", "Si -2.949 2.338 43.232", "Si 1.637 7.789 42.833", "Si 0.769 2.312 41.362", "Si -0.705 2.331 44.064", "Si 2.441 2.332 44.429", "Ti -2.641 4.148 45.071", "Ti 0.670 4.152 45.345", "Si -1.275 9.592 46.350", "Si 3.281 4.152 45.997", "Ti -0.986 4.150 48.174", "Ti 2.315 4.150 48.453", "Si 0.960 9.592 47.187", "Si 0.353 9.594 49.489", "Si 4.948 4.151 49.139", "Si -3.594 4.150 47.578", "Ti 0.708 4.150 51.285", "Ti 3.945 4.150 51.566", "Si -5.113 4.150 50.340", "Si -5.576 4.150 52.676", "Si -1.013 9.594 52.303", "Si -1.942 4.149 50.745", "Si -3.331 4.150 53.500", "Si -0.195 4.150 53.872", "Ti 5.056 5.967 45.069", "Ti 0.673 0.514 45.343", "Si -1.281 5.969 46.355", "Si -4.418 5.962 45.999", "Ti 6.713 5.965 48.174", "Ti -5.383 5.964 48.455", "Si 0.956 5.967 47.187", "Si 0.351 5.966 49.490", "Si -2.754 5.965 49.140", "Si 4.107 5.963 47.577", "Ti 0.708 0.521 51.285", "Ti -3.752 5.963 51.568", "Si 2.586 5.966 50.338", "Si 2.124 5.965 52.676", "Si -1.013 5.965 52.303", "Si 5.756 5.965 50.746", "Si 4.368 5.965 53.500", "Si -0.195 0.521 53.872", "Ti -2.647 7.779 45.061", "Ti 0.677 7.780 45.339", "Si -1.287 2.333 46.361", "Si 3.283 7.781 45.998", "Ti -0.986 7.781 48.173", "Ti 2.317 7.780 48.454", "Si 0.953 2.332 47.187", "Si 0.351 2.336 49.490", "Si -2.751 2.336 49.141", "Si -3.595 7.779 47.579", "Ti 0.707 7.780 51.285", "Ti 3.947 7.779 51.566", "Si 2.587 2.335 50.339", "Si 2.124 2.336 52.676", "Si -1.013 2.336 52.303", "Si -1.943 7.779 50.749", "Si -3.331 7.780 53.500", "Si -0.195 7.780 53.872"], "doped": ["Si -1.937 8.172 7.612", "Si -3.861 4.068 7.612", "Si 7.688 5.440 9.520", "Si -1.936 6.799 9.521", "Si 1.910 2.722 11.441", "Si -0.014 9.527 11.443", "Si 3.833 5.449 13.365", "Si 1.908 1.366 13.367", "Si -1.944 2.732 15.289", "Si 3.831 4.093 15.291", "Si -0.021 5.459 17.214", "Si 5.753 6.820 17.215", "Si 1.913 2.728 7.612", "Si -0.012 9.512 7.612", "Si 3.838 5.440 9.521", "Si 1.913 1.355 9.521", "Si -1.939 2.722 11.441", "Si 3.835 4.082 11.444", "Si -0.017 5.449 13.366", "Si 5.758 6.810 13.367", "Si 1.906 8.176 15.288", "Si -0.019 4.093 15.291", "Si -3.871 5.460 17.212", "Si 1.904 6.820 17.214", "Si 1.913 8.172 7.612", "Si -0.012 4.067 7.612", "Si -3.861 5.440 9.521", "Si 1.913 6.799 9.521", "Si -1.939 8.166 11.441", "Si -3.864 4.082 11.444", "Si 7.683 5.449 13.364", "Si -1.941 6.810 13.367", "Si 1.906 2.733 15.289", "Si -0.019 9.537 15.290", "Si 3.828 5.459 17.214", "Si 1.904 1.377 17.215", "Si -1.937 2.728 7.612", "Si 3.838 4.068 7.612", "Si -0.011 5.440 9.521", "Si 5.763 6.800 9.521", "Si 1.910 8.166 11.441", "Si -0.014 4.083 11.444", "Si -3.866 5.449 13.365", "Si 1.908 6.810 13.367", "Si -1.944 8.177 15.289", "Si -3.869 4.093 15.290", "Si 7.678 5.460 17.211", "Si -1.946 6.820 17.215", "H -1.936 7.305 6.395", "H -3.862 4.935 6.395", "H 1.913 1.861 6.396", "H -0.012 10.379 6.395", "H 1.913 7.305 6.395", "H -0.012 4.935 6.396", "H -1.936 1.861 6.396", "H 3.838 4.935 6.396", "Si 1.901 8.186 19.136", "Si -0.024 4.103 19.141", "Si -3.876 5.470 21.058", "Si 1.899 6.830 21.062", "Si -1.953 8.197 22.987", "Si -3.879 4.114 22.982", "Si 7.669 5.481 24.899", "Si -1.955 6.841 24.914", "Si 1.892 2.765 26.843", "Si -0.032 9.569 26.819", "Si 3.817 5.486 28.767", "Si 1.889 1.416 28.775", "Si -1.974 2.770 30.690", "Si 3.824 4.128 30.698", "Si -1.948 8.187 19.138", "Si -3.874 4.103 19.137", "Si 7.673 5.470 21.057", "Si -1.951 6.831 21.064", "Si 1.896 2.754 22.989", "Si -0.028 9.558 22.981", "Si 3.820 5.479 24.914", "Si 1.894 1.399 24.916", "Si -1.961 2.765 26.836", "Si 3.818 4.122 26.842", "Si -0.038 5.486 28.772", "Si 5.735 6.852 28.762", "Si 1.883 8.214 30.666", "Si -0.054 4.131 30.705", "Si -1.949 2.743 19.138", "Si 3.826 4.103 19.140", "Si -0.026 5.469 21.064", "Si 5.748 6.831 21.064", "Si 1.896 8.196 22.983", "Si -0.029 4.114 22.991", "Si -3.881 5.482 24.901", "Si 1.894 6.839 24.909", "Si -1.956 8.207 26.838", "Si -3.885 4.126 26.823", "Si 7.664 5.498 28.730", "Si -1.959 6.850 28.767", "Si 1.888 2.787 30.709", "Si -0.029 9.581 30.638", "Si 1.901 2.743 19.139", "Si -0.023 9.548 19.136", "Si 3.824 5.469 21.063", "Si 1.899 1.387 21.065", "Si -1.954 2.753 22.987", "Si 3.822 4.114 22.990", "Si -0.031 5.479 24.915", "Si 5.743 6.841 24.913", "Si 1.891 8.205 26.829", "Si -0.034 4.124 26.844", "Si -3.888 5.494 28.739", "Si 1.890 6.844 28.753", "Si -1.952 8.216 30.694", "Si -3.896 4.137 30.656", "Si -0.064 5.479 32.644", "Si -1.941 1.407 32.618", "Si 1.898 8.202 34.417", "Si -0.021 4.196 34.639", "Bi -3.817 5.228 36.690", "Si 1.867 7.404 36.617", "Si -3.890 5.527 32.553", "Si 1.870 6.806 32.558", "Si -2.038 8.315 34.519", "Si -3.869 4.034 34.333", "Si -0.039 10.716 36.289", "Si -1.942 7.261 36.613", "Si -0.835 9.562 38.231", "Si 3.807 5.502 32.617", "Si 1.891 1.456 32.654", "Si -1.924 2.772 34.550", "Si 3.738 4.250 34.622", "Si 0.065 5.877 36.348", "Si -1.842 1.332 36.450", "Si -0.925 5.812 38.439", "Si -0.015 0.077 32.530", "Si -1.982 6.874 32.637", "Si 1.866 2.758 34.655", "Si -0.035 9.510 34.343", "Si 3.673 5.778 36.544", "Si -6.018 6.855 36.637", "Si -0.866 2.370 38.329", "Si 3.447 3.842 37.828", "Ti -5.939 4.113 38.768", "Ti -2.655 4.127 39.262", "Si 3.175 4.158 40.135", "Si -0.020 4.096 39.815", "Ti -4.290 4.123 41.921", "Ti -0.994 4.127 42.249", "Si 5.415 4.123 40.941", "Si 4.777 4.134 43.229", "Si 1.636 4.134 42.868", "Si 0.839 9.563 41.267", "Si -0.678 9.568 44.058", "Si -5.236 4.131 44.421", "Ti 1.739 5.843 38.794", "Ti 5.044 5.873 39.143", "Si -4.502 5.966 39.939", "Si -0.039 0.496 39.698", "Ti 3.410 5.968 41.949", "Ti 6.724 5.930 42.240", "Si -2.381 5.970 40.962", "Si -2.941 5.944 43.254", "Si -6.059 5.925 42.855", "Si 0.819 5.952 41.313", "Si -0.691 5.955 44.061", "Si 2.459 5.948 44.432", "Ti 1.715 2.370 38.987", "Ti -2.558 7.799 39.119", "Si 3.235 7.714 39.807", "Si 0.044 7.743 39.661", "Ti -4.304 7.744 41.948", "Ti -0.958 7.761 42.209", "Si -2.377 2.275 40.940", "Si -2.943 2.317 43.242", "Si 1.641 7.767 42.839", "Si 0.782 2.286 41.364", "Si -0.696 2.313 44.066", "Si 2.448 2.315 44.431", "Ti -2.636 4.133 45.072", "Ti 0.676 4.135 45.346", "Si -1.271 9.579 46.352", "Si 3.288 4.137 45.999", "Ti -0.982 4.139 48.176", "Ti 2.319 4.140 48.454", "Si 0.963 9.580 47.189", "Si 0.355 9.587 49.491", "Si 4.951 4.142 49.140", "Si -3.589 4.139 47.579", "Ti 0.709 4.147 51.286", "Ti 3.946 4.146 51.567", "Si -5.111 4.143 50.341", "Si -5.576 4.150 52.676", "Si -1.013 9.594 52.304", "Si -1.941 4.144 50.747", "Si -3.331 4.150 53.500", "Si -0.195 4.150 53.872", "Ti 5.062 5.949 45.071", "Ti 0.680 0.500 45.346", "Si -1.276 5.955 46.358", "Si -4.413 5.948 46.000", "Ti 6.718 5.956 48.176", "Ti -5.380 5.954 48.457", "Si 0.961 5.955 47.189", "Si 0.354 5.959 49.491", "Si -2.750 5.957 49.141", "Si 4.111 5.952 47.578", "Ti 0.709 0.517 51.287", "Ti -3.752 5.959 51.569", "Si 2.589 5.959 50.339", "Si 2.124 5.965 52.676", "Si -1.013 5.965 52.304", "Si 5.758 5.960 50.748", "Si 4.368 5.965 53.500", "Si -0.195 0.521 53.872", "Ti -2.642 7.763 45.064", "Ti 0.683 7.766 45.342", "Si -1.281 2.321 46.362", "Si 3.289 7.766 46.000", "Ti -0.982 7.770 48.175", "Ti 2.322 7.771 48.456", "Si 0.957 2.320 47.189", "Si 0.354 2.329 49.492", "Si -2.748 2.327 49.143", "Si -3.591 7.768 47.580", "Ti 0.708 7.775 51.286", "Ti 3.949 7.775 51.567", "Si 2.589 2.328 50.340", "Si 2.124 2.336 52.676", "Si -1.013 2.336 52.304", "Si -1.942 7.774 50.750", "Si -3.331 7.780 53.500", "Si -0.195 7.780 53.872"]}, "notes_on_the_results": {"warnings": ["On some of the other sites r²SCAN's Fermi level reaches a band edge, which limits their shifts.", "In r²SCAN a site about halfway to the interior of Si differs from the like site there by −0.13 eV, so that reference depends on its depth or its neighbours."]}, "run_times": ["r²SCAN relaxation in our DFT code, 28 runs (230 to 231 atoms): 370 to 777 s each on 16 vCPUs (AMD EPYC, Intel Xeon).", "search of the dopant's sites with the learned potential PET-MAD (230 atoms): 1,618 s on 16 vCPUs (AMD EPYC).", "r²SCAN single point in our DFT code, 21 runs (2 to 230 atoms): 3 to 1,060 s each on 16 vCPUs (AMD EPYC, Intel Xeon).", "r²SCAN single point in our DFT code, 7 runs (230 to 460 atoms): 246 to 605 s each on 32 vCPUs (AMD EPYC).", "HSE06 single point in our DFT code, 5 runs (230 atoms): 296 to 772 s each on 60 vCPUs (AMD EPYC, Intel Xeon).", "HSE06 single point in our DFT code, 5 runs (230 atoms): 236 to 352 s each on 32 vCPUs (AMD EPYC).", "r²SCAN relaxation in our DFT code, 4 runs (460 atoms): 518 to 1,012 s each on 32 vCPUs (AMD EPYC).", "r²SCAN band edges of a bulk crystal in our DFT code, 2 runs (2 atoms): 5 s each on 16 vCPUs (AMD EPYC).", "HSE06 band edges of a bulk crystal in our DFT code (2 atoms): 7 s on 16 vCPUs (AMD EPYC)."]}